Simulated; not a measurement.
{"material": "amorphous Sb₅₇Te₄₃", "family": "selector and phase-change alloys", "design": {"base": "Te", "second": "Sb", "second_percent": 57, "third": null, "third_percent": 0, "fourth": null, "fourth_percent": 0}, "nominal_atomic_percent": {"Sb": 57.0, "Te": 43.0}, "method": "One cell of this glass, which learned potentials quenched from the melt and DFT then relaxed. One cell's values scatter about the glass's. The melts were cooled under a load, which was chosen to bring six trial glasses near their measured densities. So fast a quench leaves more disorder than a real glass has, and the composition may really crystallise or unmix. The cells were relaxed in r²SCAN+rVV10 at one k-point, without spin, first by VASP and then more tightly by our DFT code, which moved this cell's atoms by up to 0.17 Å. The density, the neighbours, the spectrum and HSE06's levels are our DFT code's, of the cells as it left them. The moduli, the formation energy and any dielectric constant are VASP's, of the cells as VASP had left them. A cell counts as relaxed if no force is over 0.15 eV/Å. A learned potential proposes how the ions follow a strain or a field, and directions in which it slides are pinned. That can leave one cell's modulus a fifth too high. The moduli are Voigt's averages, an upper bound. Neighbours are counted within 0.4 Å of the sum of their covalent radii but not across four-membered rings, and their means are over the atoms. The mean bond length averages each kind of bond's median. The formation energy is from the elements' crystals and molecules, whose runs had their own cutoff and k-meshes, with no correction. The electrons' responses are plain r²SCAN's. The spectrum is our DFT code's, of independent electrons on a 2×2×2 mesh, with the empty bands raised by HSE06's shift. Tauc's line is fitted where α is 100,000 to 400,000 per cm. The index is at 1550 nm, from that spectrum alone. The index leaves out the defects' absorption, below the Tauc gap or under 0.25 eV in r²SCAN. A nearly gapless cell's index can be a fifth from the others'. In plain r²SCAN this cell's gap is 0.32 eV at Γ, but 0.17 eV on the spectrum's mesh, so a gap at Γ overstates its band gap.", "check_against_measurements": {"summary": "Against measurements on chalcogenide films and glasses, this method's mean error, and its root-mean-square error in a change, were: density 3% low and 4% (32 cases, and 1 with no value); Young's modulus 14% low and 20% (32 cases); index 7% high and 11% (18 cases); dielectric constant κ 4% high and 24% (8 cases, and 2 with no value); Tauc gap 22% low and 29% (27 cases). Over amorphous materials of all sorts, they were 1% high and 2% for 50 bond lengths, and 1% high and 13% for 53 coordination numbers. Between like materials the Tauc gap did no better than predicting no change. There were too few cases to judge dielectric constant κ. No formation energy or thermal conductivity was compared. The check didn't have our DFT code's relaxation, spectra and levels, so the errors with those are untested.", "properties": {"density": {"bar": "met", "least_change_taken_as_resolved": "10%"}, "Young's modulus": {"bar": "missed, with an error in a change of 20%, against a bar of 13% and 44% for predicting no change", "least_change_taken_as_resolved": "22%"}, "refractive index": {"bar": "missed, with an error in a change of 11%, against a bar of 3.5% and 22% for predicting no change", "least_change_taken_as_resolved": "13%"}, "mean bond length": {"bar": "missed, with an error in a change of 2.7% among films, against a bar of 2% and 22% for predicting no change", "least_change_taken_as_resolved": "4%"}, "mean coordination number": {"bar": "missed, with an error in a change of 13% (15% among films), against a bar of 10% and 69% for predicting no change", "least_change_taken_as_resolved": "17%"}}, "failed": {"Tauc gap, between like materials": "an error in a change of 29%, against a bar of 9% and 24% for predicting no change"}}, "atoms_in_the_cell": {"Sb": 56, "Te": 42}, "density_g_per_cm3": 6.012, "youngs_modulus_gpa": null, "mean_coordination": 2.857, "mean_bond_length_angstrom": 2.912, "formation_energy_ev_per_atom": 0.042, "refractive_index": 5.672, "tauc_gap_ev": 0.33, "bulk_modulus_gpa": null, "shear_modulus_gpa": null, "hse06_gap_between_levels_at_gamma_ev": 0.466, "failures": ["It gave no response to a field. As VASP had left it, its gap in r²SCAN is under 0.25 eV, which is too narrow for a finite field."], "structure_from_the_learned_potential": {"cubic_cell_side_angstrom": 14.785, "positions_angstrom": {"Sb": [[3.599, 5.549, 14.168], [4.444, 10.82, 12.237], [10.991, 3.69, 5.166], [11.972, 12.046, 2.296], [0.993, 0.731, 3.115], [3.659, 8.997, 2.424], [8.114, 10.675, 2.601], [14.524, 7.378, 9.728], [6.502, 11.992, 10.592], [8.859, 14.028, 8.282], [2.013, 7.469, 12.628], [5.972, 0.914, 7.437], [11.762, 5.06, 0.484], [8.823, 5.173, 12.959], [5.541, 0.001, 10.816], [4.144, 14.071, 13.185], [10.451, 1.889, 2.526], [8.517, 9.509, 6.372], [13.861, 13.501, 9.192], [4.107, 1.681, 0.036], [12.082, 13.52, 12.995], [12.645, 10.473, 14.427], [6.511, 2.97, 3.608], [0.164, 6.083, 7.176], [3.429, 14.083, 8.923], [1.609, 2.793, 13.602], [11.292, 4.682, 7.862], [4.579, 3.365, 8.116], [1.072, 0.078, 12.394], [14.494, 8.852, 1.267], [10.284, 8.74, 0.024], [6.297, 9.347, 13.971], [6.972, 11.598, 5.103], [12.222, 11.637, 10.734], [10.335, 1.056, 14.468], [13.977, 3.522, 8.308], [2.932, 9.225, 6.631], [7.957, 4.853, 10.176], [7.979, 2.63, 6.111], [0.368, 8.881, 5.198], [2.995, 4.813, 5.142], [3.851, 8.468, 10.604], [9.67, 6.017, 4.105], [6.783, 13.544, 14.201], [11.501, 12.577, 5.962], [12.311, 8.984, 8.511], [1.154, 4.83, 0.845], [5.677, 5.648, 4.377], [7.978, 0.99, 12.763], [4.939, 13.699, 3.48], [13.574, 4.502, 4.094], [8.065, 9.029, 10.394], [4.327, 1.276, 5.106], [13.123, 2.863, 1.751], [1.822, 14.739, 5.831], [1.9, 4.302, 11.165]], "Te": [[9.582, 13.767, 11.323], [2.724, 13.705, 1.643], [5.436, 8.799, 4.723], [3.133, 6.459, 7.626], [5.343, 3.481, 10.874], [13.971, 6.353, 14.031], [13.909, 11.176, 7.057], [0.69, 10.867, 3.181], [2.013, 2.138, 9.254], [5.519, 11.235, 1.387], [11.082, 3.239, 12.869], [2.858, 2.943, 2.68], [8.723, 13.918, 5.316], [8.744, 10.654, 13.304], [9.762, 11.199, 8.271], [14.25, 2.155, 5.573], [5.035, 11.821, 8.167], [6.958, 5.167, 6.976], [6.397, 8.618, 8.103], [6.491, 7.148, 11.898], [6.286, 3.359, 14.046], [5.206, 6.829, 1.356], [1.622, 12.589, 10.622], [14.698, 13.429, 14.507], [13.282, 0.804, 11.291], [6.629, 0.53, 1.669], [8.721, 4.238, 2.0], [1.538, 9.682, 9.166], [12.16, 7.235, 6.283], [11.516, 0.163, 7.791], [9.401, 13.092, 1.709], [11.083, 10.161, 4.184], [10.758, 7.237, 12.432], [11.959, 7.017, 2.663], [1.677, 6.845, 3.46], [13.954, 9.793, 11.984], [2.019, 9.632, 14.507], [9.894, 7.048, 9.192], [13.808, 4.639, 11.027], [12.765, 14.264, 3.896], [3.012, 12.203, 5.411], [9.571, 2.673, 9.269]]}}, "structure_relaxed_by_dft": {"cubic_cell_side_angstrom": 14.983, "positions_angstrom": {"Sb": [[3.52, 5.592, 14.424], [4.497, 10.724, 12.63], [11.105, 3.79, 5.341], [12.507, 12.454, 2.465], [1.006, 0.848, 3.065], [3.947, 9.172, 2.461], [8.583, 10.908, 2.736], [14.774, 7.66, 9.806], [6.567, 11.828, 10.991], [9.221, 14.437, 8.76], [1.946, 7.521, 12.871], [5.999, 0.751, 7.329], [11.76, 5.322, 0.501], [9.237, 5.372, 12.756], [5.607, 0.088, 10.901], [4.407, 14.169, 13.344], [10.25, 2.147, 2.426], [8.769, 9.9, 6.461], [14.188, 13.566, 9.458], [4.151, 1.608, 0.048], [12.271, 13.743, 13.252], [12.737, 10.469, 14.663], [6.349, 3.026, 3.548], [0.159, 6.305, 7.289], [3.488, 14.036, 9.192], [1.551, 2.704, 13.875], [11.491, 4.89, 8.0], [4.31, 3.022, 8.106], [1.132, 14.931, 12.688], [14.613, 8.843, 1.285], [10.483, 8.582, 14.479], [6.522, 9.363, 14.236], [7.263, 11.964, 5.125], [12.378, 11.832, 11.007], [10.461, 1.306, 14.622], [14.298, 3.692, 8.44], [3.024, 9.367, 6.669], [7.979, 4.888, 10.142], [7.96, 2.549, 6.108], [0.421, 8.956, 5.261], [2.966, 4.999, 5.13], [3.909, 8.441, 10.898], [9.688, 6.081, 4.257], [7.025, 13.93, 14.445], [11.64, 12.909, 6.133], [12.584, 9.302, 8.614], [1.069, 4.863, 0.852], [5.671, 5.741, 4.39], [8.043, 1.275, 13.062], [4.837, 13.67, 3.508], [13.537, 4.77, 4.119], [8.263, 9.442, 10.63], [4.408, 1.137, 5.001], [12.953, 3.094, 1.851], [1.809, 0.072, 5.764], [1.962, 3.994, 11.328]], "Te": [[9.748, 14.019, 11.562], [2.706, 13.907, 1.641], [5.521, 8.866, 4.832], [3.15, 6.597, 7.63], [5.062, 2.982, 10.854], [14.093, 6.386, 14.221], [14.149, 11.245, 7.228], [0.573, 10.93, 3.185], [1.547, 1.808, 9.503], [5.805, 11.258, 1.381], [11.391, 3.372, 12.94], [2.979, 2.999, 2.526], [8.983, 14.209, 5.456], [8.924, 10.788, 13.504], [9.902, 11.528, 8.486], [0.002, 2.692, 5.446], [5.17, 11.723, 8.561], [6.452, 4.833, 7.106], [6.771, 8.777, 8.19], [6.77, 7.336, 11.897], [6.245, 3.384, 14.212], [5.274, 6.913, 1.32], [1.708, 12.628, 11.016], [14.845, 13.498, 14.734], [13.589, 0.685, 11.539], [6.67, 0.456, 1.851], [8.674, 4.5, 2.05], [1.722, 9.768, 9.322], [12.271, 7.419, 6.483], [11.882, 0.163, 8.081], [9.804, 13.253, 1.694], [11.354, 10.54, 4.198], [11.089, 7.374, 12.012], [11.824, 7.201, 2.755], [1.649, 6.907, 3.468], [14.119, 9.968, 12.281], [1.952, 9.619, 14.79], [9.396, 6.78, 8.498], [14.113, 4.652, 11.121], [13.101, 14.597, 4.281], [2.968, 12.496, 5.667], [9.569, 2.757, 9.118]]}}, "structure_as_vasp_had_left_it": {"cubic_cell_side_angstrom": 14.985, "positions_angstrom": {"Sb": [[3.54, 5.552, 14.441], [4.475, 10.755, 12.629], [11.095, 3.802, 5.334], [12.442, 12.376, 2.455], [0.986, 0.812, 3.057], [3.914, 9.148, 2.479], [8.511, 10.872, 2.737], [14.749, 7.642, 9.823], [6.576, 11.847, 10.996], [9.194, 14.401, 8.698], [1.962, 7.484, 12.864], [5.997, 0.776, 7.325], [11.772, 5.322, 0.51], [9.226, 5.4, 12.792], [5.639, 0.095, 10.906], [4.401, 14.172, 13.338], [10.285, 2.13, 2.454], [8.757, 9.862, 6.46], [14.221, 13.611, 9.421], [4.197, 1.599, 0.059], [12.277, 13.759, 13.216], [12.777, 10.528, 14.629], [6.377, 3.051, 3.542], [0.157, 6.309, 7.283], [3.523, 14.067, 9.168], [1.611, 2.747, 13.859], [11.479, 4.859, 8.026], [4.326, 3.064, 8.117], [1.145, 0.003, 12.666], [14.609, 8.86, 1.269], [10.522, 8.617, 14.519], [6.482, 9.363, 14.249], [7.212, 11.923, 5.144], [12.427, 11.842, 10.956], [10.507, 1.282, 14.638], [14.299, 3.681, 8.422], [2.976, 9.387, 6.678], [7.985, 4.9, 10.163], [7.969, 2.58, 6.107], [0.368, 8.972, 5.254], [2.962, 5.002, 5.13], [3.906, 8.458, 10.889], [9.701, 6.116, 4.256], [7.027, 13.9, 14.455], [11.643, 12.876, 6.112], [12.569, 9.298, 8.609], [1.055, 4.882, 0.865], [5.665, 5.763, 4.381], [8.097, 1.219, 13.046], [4.85, 13.695, 3.518], [13.559, 4.762, 4.139], [8.279, 9.443, 10.656], [4.393, 1.172, 4.997], [12.988, 3.091, 1.855], [1.805, 0.073, 5.77], [1.967, 4.03, 11.297]], "Te": [[9.765, 13.983, 11.543], [2.726, 13.904, 1.624], [5.481, 8.86, 4.878], [3.144, 6.604, 7.637], [5.078, 3.0, 10.873], [14.091, 6.41, 14.209], [14.151, 11.237, 7.202], [0.577, 10.949, 3.176], [1.578, 1.817, 9.471], [5.776, 11.265, 1.403], [11.39, 3.387, 12.964], [2.937, 3.001, 2.522], [8.948, 14.18, 5.474], [8.9, 10.788, 13.544], [9.907, 11.504, 8.475], [14.868, 2.576, 5.471], [5.182, 11.706, 8.558], [6.48, 4.87, 7.124], [6.765, 8.766, 8.224], [6.755, 7.344, 11.917], [6.29, 3.378, 14.215], [5.298, 6.907, 1.353], [1.721, 12.67, 10.987], [14.872, 13.552, 14.723], [13.595, 0.71, 11.494], [6.685, 0.464, 1.849], [8.692, 4.485, 2.057], [1.692, 9.775, 9.344], [12.257, 7.395, 6.487], [11.858, 0.164, 8.041], [9.745, 13.245, 1.737], [11.309, 10.483, 4.227], [11.077, 7.407, 12.03], [11.882, 7.195, 2.775], [1.642, 6.91, 3.455], [14.191, 10.005, 12.254], [1.977, 9.594, 14.789], [9.428, 6.809, 8.541], [14.11, 4.644, 11.121], [13.094, 14.554, 4.232], [2.977, 12.496, 5.68], [9.566, 2.752, 9.15]]}}, "notes_on_the_results": {"why_null": "Values of youngs_modulus_gpa, bulk_modulus_gpa and shear_modulus_gpa that aren't known to be sound are left out."}, "run_times": ["melt and quench on a learned NEP in LAMMPS, and an anneal on PET-MAD-S 1.6, 6 runs (98 to 102 atoms): 632 to 1,019 s each on 4 vCPUs (AMD EPYC, Intel Xeon).", "r²SCAN+rVV10 relaxation in our DFT code, 6 runs (98 to 102 atoms): 75 to 199 s each on 8 vCPUs (AMD EPYC).", "r²SCAN optical spectrum and HSE06 levels in our DFT code, 6 runs (98 to 102 atoms): 151 to 299 s each on 16 vCPUs (AMD EPYC, Intel Xeon)."]}